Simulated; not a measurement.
{"material": "amorphous Mg₀.₆Sc₀.₄O₁.₂ on monolayer MoTe₂", "family": "amorphous insulators on monolayer channels", "design": {"channel": "MoTe2", "host": "Mg", "guest": "Sc", "share": 0.4, "nitrogen": 0}, "what": "one cell of amorphous Mg₀.₆Sc₀.₄O₁.₂", "formula": "Mg33Sc22O66", "method": "Quenched from the melt with the learned potential PET-MAD, which also gave the vibrations, and relaxed with its cell in r²SCAN (our DFT code). The gap with vibrations is from one snapshot, so its difference from the gap at rest is noisy. A gap is at Γ. It passes over one filled level for every 20 anions, and up to as many empty ones that are spread over fewer than ten atoms. The optical permittivity is from r²SCAN in VASP.", "check_against_measurements": {"summary": "This method failed its check, against 20 barriers for holes by photoemission on MoS₂ and WS₂ of one or more layers. A change of insulator was 1.31 eV off (root mean square), where 0.5 was allowed and predicting no change gives 1.28. The values were 1.0 eV off, and the worst, one each of TiO₂ and ZnO, 2.5 eV. Three changes of channel on silica were 0.95 eV off, against 0.57. Six conduction edges by internal photoemission were from 0.4 eV too low to 1.4 eV too high. These figures are from before hydrogen was tethered to the anions in the melt. The channel's gap, which the barrier for electrons subtracts, is unchecked, as are the density, the permittivity and the bonds.", "properties": {}}, "caveats": ["By our own rule, a cell is partly crystallised if its cations' strongest Bragg peak is over half a perfect crystal's. Glassy ones have 0.15 to 0.4 of it, and some lie between.", "The hybrid's gaps of these glasses can miss those of real films by about 2 eV either way. Silica's is 9.9 eV against a measured 8.9 (Afanas'ev and Stesmans, 2000)."], "quench_ps": 14.4, "partly_crystallised": false, "density_g_cm3": 3.291, "optical_permittivity_zz": 3.454, "gap_ev": {"r2scan": 4.104, "hse06": 5.09, "dielectric_dependent_pbe0": 6.195, "dielectric_dependent_pbe0_with_vibrations": 6.008}, "cations": {"Mg": {"anions_around": 4.758, "median_bond_angstrom": 2.039}, "Sc": {"anions_around": 5.727, "median_bond_angstrom": 2.104}}, "largest_force_left_ev_angstrom": 0.032, "structure_from_learned_potential": {"lattice_angstrom": [[11.302, 0.0, 0.0], [0.0, 11.302, 0.0], [0.0, 0.0, 11.302]], "sites_fractional": [["O", 0.8468, 0.3487, 0.6346], ["O", 0.3245, 0.6345, 0.077], ["O", 0.298, 0.2375, 0.6215], ["O", 0.8828, 0.9499, 0.6819], ["O", 0.445, 0.7134, 0.7793], ["O", 0.7066, 0.1375, 0.7697], ["O", 0.8404, 0.4867, 0.4483], ["Sc", 0.6499, 0.3106, 0.0596], ["Sc", 0.8196, 0.5447, 0.6314], ["Sc", 0.1468, 0.1891, 0.7096], ["O", 0.037, 0.4145, 0.2014], ["O", 0.6246, 0.6208, 0.4544], ["O", 0.963, 0.6315, 0.568], ["O", 0.3991, 0.5205, 0.5409], ["Mg", 0.4318, 0.9453, 0.6284], ["O", 0.6275, 0.3466, 0.4504], ["Mg", 0.5657, 0.0139, 0.4301], ["Mg", 0.3749, 0.5442, 0.3718], ["Sc", 0.4916, 0.3096, 0.3166], ["Sc", 0.174, 0.496, 0.1011], ["O", 0.6468, 0.8999, 0.8269], ["Sc", 0.0027, 0.9355, 0.8095], ["Sc", 0.4006, 0.8052, 0.123], ["Mg", 0.075, 0.633, 0.7114], ["Mg", 0.5411, 0.4158, 0.8336], ["Sc", 0.7183, 0.6526, 0.0943], ["Mg", 0.6836, 0.7837, 0.4933], ["Sc", 0.2746, 0.0256, 0.9054], ["O", 0.3852, 0.9519, 0.2368], ["Mg", 0.7688, 0.5101, 0.899], ["Mg", 0.5567, 0.4694, 0.5704], ["Mg", 0.9392, 0.3491, 0.4821], ["Sc", 0.7863, 0.8531, 0.9433], ["O", 0.9057, 0.2203, 0.3676], ["Sc", 0.6311, 0.7082, 0.7586], ["Sc", 0.4694, 0.5238, 0.1079], ["Mg", 0.5445, 0.7117, 0.3195], ["O", 0.4707, 0.3275, 0.1322], ["O", 0.5705, 0.1421, 0.2995], ["O", 0.1575, 0.5934, 0.8685], ["Sc", 0.2303, 0.0262, 0.1818], ["O", 0.2656, 0.2008, 0.8544], ["Mg", 0.9545, 0.0251, 0.0915], ["O", 0.7322, 0.3379, 0.222], ["O", 0.3518, 0.1092, 0.0666], ["Mg", 0.9882, 0.6226, 0.939], ["Sc", 0.6965, 0.4864, 0.3447], ["O", 0.7633, 0.3368, 0.9166], ["O", 0.1291, 0.3727, 0.7138], ["Mg", 0.3259, 0.8812, 0.3977], ["Mg", 0.9126, 0.8, 0.5962], ["O", 0.7909, 0.6172, 0.2566], ["Mg", 0.8837, 0.65, 0.4032], ["Mg", 0.2832, 0.1599, 0.4636], ["O", 0.6567, 0.1294, 0.0415], ["O", 0.3, 0.8414, 0.9517], ["O", 0.1629, 0.0089, 0.7635], ["O", 0.7611, 0.7236, 0.6425], ["Mg", 0.9067, 0.3002, 0.2016], ["O", 0.5068, 0.2487, 0.8981], ["O", 0.5359, 0.3253, 0.6777], ["Mg", 0.4182, 0.2085, 0.7425], ["Mg", 0.2057, 0.6807, 0.2415], ["O", 0.1426, 0.9231, 0.415], ["O", 0.7187, 0.6887, 0.9089], ["O", 0.0813, 0.6434, 0.0948], ["Sc", 0.0294, 0.0869, 0.3865], ["Mg", 0.0382, 0.8384, 0.3098], ["Mg", 0.584, 0.083, 0.8873], ["Sc", 0.834, 0.1768, 0.9109], ["O", 0.3644, 0.7195, 0.3284], ["O", 0.6136, 0.4918, 0.0096], ["O", 0.1062, 0.3989, 0.4633], ["O", 0.9438, 0.9763, 0.2571], ["Sc", 0.7157, 0.9889, 0.6717], ["O", 0.3348, 0.3171, 0.3924], ["O", 0.3808, 0.4622, 0.9052], ["Mg", 0.4706, 0.8656, 0.8734], ["O", 0.1773, 0.8478, 0.1839], ["Mg", 0.0921, 0.5732, 0.4702], ["O", 0.1083, 0.1107, 0.5479], ["O", 0.515, 0.4935, 0.2837], ["Sc", 0.6903, 0.2552, 0.6296], ["O", 0.5437, 0.6893, 0.1461], ["O", 0.0657, 0.8108, 0.6818], ["O", 0.8557, 0.8168, 0.4286], ["Sc", 0.515, 0.0558, 0.1441], ["O", 0.8794, 0.0033, 0.9338], ["Mg", 0.9515, 0.5697, 0.1876], ["O", 0.6952, 0.1116, 0.5224], ["O", 0.1994, 0.5838, 0.6037], ["Mg", 0.1712, 0.348, 0.3098], ["O", 0.2477, 0.5054, 0.2609], ["Mg", 0.9598, 0.3683, 0.7641], ["O", 0.9328, 0.1957, 0.0692], ["O", 0.8625, 0.557, 0.0386], ["O", 0.1263, 0.0362, 0.0251], ["O", 0.6247, 0.8674, 0.3442], ["O", 0.9179, 0.5366, 0.7905], ["O", 0.9834, 0.7982, 0.922], ["O", 0.395, 0.0297, 0.4801], ["O", 0.5885, 0.8964, 0.5853], ["Mg", 0.3247, 0.6464, 0.8994], ["Mg", 0.1359, 0.7968, 0.0211], ["Mg", 0.7241, 0.2117, 0.367], ["Mg", 0.3479, 0.6694, 0.6235], ["O", 0.5116, 0.917, 0.0345], ["Mg", 0.0851, 0.2114, 0.9833], ["O", 0.1684, 0.1555, 0.298], ["O", 0.995, 0.21, 0.829], ["Sc", 0.364, 0.2784, 0.9948], ["O", 0.0454, 0.6646, 0.3301], ["O", 0.3124, 0.8319, 0.5781], ["Sc", 0.1632, 0.9242, 0.5937], ["Sc", 0.252, 0.4069, 0.5708], ["Mg", 0.2156, 0.4283, 0.8503], ["O", 0.1884, 0.3484, 0.0084], ["O", 0.6512, 0.5262, 0.7285], ["Mg", 0.7863, 0.8786, 0.2771], ["O", 0.778, 0.8246, 0.1114], ["O", 0.4318, 0.0225, 0.7909]]}, "structure_after_r2scan": {"lattice_angstrom": [[11.216, -0.06, -0.035], [-0.06, 11.297, 0.064], [-0.035, 0.064, 11.337]], "sites_fractional": [["O", 0.8454, 0.3495, 0.6342], ["O", 0.3246, 0.6374, 0.0737], ["O", 0.2966, 0.2391, 0.6221], ["O", 0.8844, 0.9533, 0.678], ["O", 0.4442, 0.7135, 0.7791], ["O", 0.7033, 0.1377, 0.7701], ["O", 0.8463, 0.4861, 0.4469], ["Sc", 0.649, 0.3135, 0.0588], ["Sc", 0.8191, 0.5458, 0.6309], ["Sc", 0.1435, 0.1888, 0.7092], ["O", 0.0367, 0.4143, 0.2007], ["O", 0.6308, 0.6177, 0.4581], ["O", 0.9629, 0.6344, 0.5694], ["O", 0.3984, 0.5224, 0.5395], ["Mg", 0.4331, 0.9467, 0.6284], ["O", 0.6294, 0.3453, 0.4521], ["Mg", 0.566, 0.0124, 0.4297], ["Mg", 0.3747, 0.5375, 0.3698], ["Sc", 0.4949, 0.3089, 0.3156], ["Sc", 0.1685, 0.4953, 0.0951], ["O", 0.6461, 0.8971, 0.8251], ["Sc", 0.0018, 0.9369, 0.8085], ["Sc", 0.4011, 0.8056, 0.1228], ["Mg", 0.0725, 0.6344, 0.7161], ["Mg", 0.5396, 0.4183, 0.8339], ["Sc", 0.7176, 0.651, 0.0928], ["Mg", 0.6854, 0.7844, 0.4934], ["Sc", 0.2753, 0.0258, 0.9056], ["O", 0.3872, 0.9522, 0.2371], ["Mg", 0.7669, 0.5112, 0.8976], ["Mg", 0.5573, 0.4721, 0.5697], ["Mg", 0.9421, 0.348, 0.483], ["Sc", 0.7854, 0.8528, 0.943], ["O", 0.9073, 0.2196, 0.3688], ["Sc", 0.6315, 0.7103, 0.7581], ["Sc", 0.4653, 0.5245, 0.1097], ["Mg", 0.5474, 0.7062, 0.3194], ["O", 0.4702, 0.3279, 0.1333], ["O", 0.5723, 0.1411, 0.299], ["O", 0.1528, 0.5898, 0.8747], ["Sc", 0.2306, 0.026, 0.1819], ["O", 0.2639, 0.2014, 0.8545], ["Mg", 0.9526, 0.0223, 0.0903], ["O", 0.7316, 0.3386, 0.223], ["O", 0.352, 0.1089, 0.0661], ["Mg", 0.9843, 0.6238, 0.9409], ["Sc", 0.7008, 0.4841, 0.3454], ["O", 0.7632, 0.3382, 0.9158], ["O", 0.1249, 0.3713, 0.7129], ["Mg", 0.3271, 0.8794, 0.3976], ["Mg", 0.9139, 0.8025, 0.5954], ["O", 0.7908, 0.6192, 0.2567], ["Mg", 0.8852, 0.6513, 0.4034], ["Mg", 0.2847, 0.1623, 0.4648], ["O", 0.6583, 0.1317, 0.0402], ["O", 0.2993, 0.8428, 0.9501], ["O", 0.1631, 0.01, 0.763], ["O", 0.7622, 0.7259, 0.6435], ["Mg", 0.9069, 0.2974, 0.2016], ["O", 0.5057, 0.2511, 0.8999], ["O", 0.5347, 0.3279, 0.6784], ["Mg", 0.4162, 0.2116, 0.7447], ["Mg", 0.2072, 0.6769, 0.2385], ["O", 0.1432, 0.9238, 0.4154], ["O", 0.7196, 0.6881, 0.909], ["O", 0.0795, 0.6457, 0.0967], ["Sc", 0.0307, 0.085, 0.3853], ["Mg", 0.0409, 0.8369, 0.3099], ["Mg", 0.5809, 0.0852, 0.8882], ["Sc", 0.8293, 0.1759, 0.9136], ["O", 0.365, 0.7162, 0.3281], ["O", 0.6097, 0.4921, 0.0088], ["O", 0.1105, 0.4029, 0.4613], ["O", 0.9467, 0.9752, 0.2558], ["Sc", 0.7155, 0.99, 0.6721], ["O", 0.3384, 0.3195, 0.3924], ["O", 0.3774, 0.4623, 0.9021], ["Mg", 0.47, 0.8652, 0.8731], ["O", 0.1813, 0.8463, 0.1843], ["Mg", 0.0932, 0.5763, 0.4768], ["O", 0.1093, 0.111, 0.546], ["O", 0.5189, 0.4944, 0.2846], ["Sc", 0.6878, 0.256, 0.6293], ["O", 0.5437, 0.6889, 0.1456], ["O", 0.0665, 0.8119, 0.6841], ["O", 0.8585, 0.8178, 0.4272], ["Sc", 0.516, 0.0557, 0.1446], ["O", 0.8782, 0.0032, 0.9316], ["Mg", 0.9505, 0.5685, 0.1894], ["O", 0.6935, 0.1118, 0.5241], ["O", 0.1993, 0.583, 0.6135], ["Mg", 0.1738, 0.3495, 0.3079], ["O", 0.256, 0.5004, 0.2482], ["Mg", 0.955, 0.3673, 0.7671], ["O", 0.9318, 0.1931, 0.0705], ["O", 0.8607, 0.5533, 0.0402], ["O", 0.1253, 0.0322, 0.0239], ["O", 0.6243, 0.8658, 0.3437], ["O", 0.9167, 0.5374, 0.7906], ["O", 0.9812, 0.7985, 0.9213], ["O", 0.3951, 0.0309, 0.4802], ["O", 0.5887, 0.8947, 0.5844], ["Mg", 0.3221, 0.6461, 0.8979], ["Mg", 0.1349, 0.7992, 0.0221], ["Mg", 0.7257, 0.21, 0.3701], ["Mg", 0.3492, 0.67, 0.6237], ["O", 0.5122, 0.919, 0.0332], ["Mg", 0.0833, 0.2072, 0.9818], ["O", 0.1698, 0.1558, 0.2959], ["O", 0.9918, 0.2077, 0.8292], ["Sc", 0.3619, 0.2797, 0.995], ["O", 0.0494, 0.6629, 0.3324], ["O", 0.3134, 0.8316, 0.5778], ["Sc", 0.1654, 0.9255, 0.5943], ["Sc", 0.2521, 0.408, 0.5742], ["Mg", 0.2113, 0.4275, 0.8496], ["O", 0.1848, 0.3461, 0.0071], ["O", 0.6519, 0.528, 0.7298], ["Mg", 0.7867, 0.8768, 0.2759], ["O", 0.7801, 0.824, 0.111], ["O", 0.432, 0.0241, 0.7904]]}, "run_times": ["r²SCAN and HSE06 on the channel in our DFT code, 2 runs (3 to 12 atoms): 17 to 235 s each on 16 vCPUs (AMD EPYC, Intel Xeon).", "melt, quench and vibrations of the glass with PET-MAD, 6 runs (121 atoms): 1,260 to 1,463 s each on 4 vCPUs (Intel Xeon).", "r²SCAN relaxation of the glass in our DFT code, 6 runs (121 atoms): 121 to 938 s each on 16 vCPUs (AMD EPYC).", "levels of the glass in our DFT code, once with HSE06 and twice with dielectric-dependent PBE0, 6 runs (121 atoms): 305 to 726 s each on 16 vCPUs (AMD EPYC, Intel Xeon).", "melt and quench of the film with PET-MAD, 16 runs (177 atoms): 2,925 to 3,679 s each on 4 vCPUs (AMD EPYC).", "relaxation of the sheet on the film with PET-MAD and D3, 16 runs (213 atoms): 441 to 1,087 s each on 4 vCPUs (AMD EPYC, Intel Xeon).", "r²SCAN+rVV10 relaxation of the stack in our DFT code, 16 runs (213 atoms): 95 to 365 s each on 16 vCPUs (AMD EPYC, Intel Xeon)."]}